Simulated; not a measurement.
{"formula": "In3PO4", "space_group": "P6_3", "property": "point defect", "of": {"defect": "S on O's site", "site": ["O", "2b", "1/3", "2/3", 0.1896]}, "method": {"name": "r²SCAN supercell at one k-point, searched from several starting structures in PBEsol, corrected for its size, and set against HSE06's band edges", "program": "VASP 6.6.1, with our DFT code for the band edges and the permittivity, and pydefect 0.10.1 for the correction"}, "notes": ["The remaining notes are on the crystal's structure and ground state.", "The gap of an oxide of Zn, Cd, In or tetravalent Sn in r²SCAN is often half the real one."], "caution": "Some of these results are doubtful; see the notes after them.", "structure": {"cell": {"a": 8.324, "c": 4.835}, "sites": [["In", "6c", 0.0871, 0.351, 0], ["P", "2b", "1/3", "2/3", 0.5107], ["O", "2b", "1/3", "2/3", 0.1896], ["O", "6c", 0.1319, 0.5513, 0.6177]], "relaxed_in": "r²SCAN", "starting_structure": "a calculated one, made by putting other elements into a structure from the Materials Project or the Crystallography Open Database and relaxing it with the learned potential PET-OMat"}, "values": {"host_band_gap_eV": 1.18, "stable_charges": [0, -2], "further_charges_may_be_stable": true, "transition_levels": [{"charges": "0/-2", "above_valence_band_eV": 1.08, "below_conduction_band_eV": 0.1}], "formation_energy_with_fermi_level_at_valence_band_top_eV": {"0": 1.16, "-1": 2.31, "-2": 3.33}, "formation_energy_with_fermi_level_in_mid_gap_eV": 1.16, "growth_for_these_energies": {"favours_the_defect": "most", "chemical_potentials_from_elements_at_0_K_eV": {"S": -1.4, "O": -3.21}, "in_equilibrium_with": ["the phases into which the crystal would decompose, in its place", "elemental In", "solid In₃(PO₄)₂ from the Materials Project", "solid InP from the Materials Project", "solid InS from the Materials Project"]}, "capture_of_a_carrier": {"charge_before": -2, "captures": "hole", "zero_phonon_line_eV": 1.02, "relaxation_energy_eV": 0.28, "mean_phonon_energy_meV": 18, "huang_rhys_factor": null, "classical_barrier_to_nonradiative_capture_eV": 0.48, "emission_peak_if_radiative_eV": 0.74, "emission_width_at_300_K_eV": 0.29}}, "ground_state": {"method": "r²SCAN", "program": "our DFT code", "energy_above_hull_meV_per_atom": 51, "magnetic_order": "none"}, "notes_on_the_results": {"notes": ["Charges from +2 to −2 were calculated, in a supercell of 48 atoms whose images lie 9.6 Å apart. There, at one mean-value k-point, away from Γ, VASP relaxed 16 defect structures with PBEsol, and then, with r²SCAN, the best at each charge that the defect held. A relaxation stops, often at its first step in the second functional, once it is predicted to gain under 4 meV more in the first or 8 meV in the second, and that gain is counted. One that runs out of steps may have up to 50 meV left. The size correction (after Kumagai and Oba) uses a static permittivity of 19.4 to 19.8 by axis. Of two sites it is on the one that is lowest at a charge of 0, by 0.01 eV in PBEsol. Its other charges were started only there, and on another site its levels may differ.", "Aligned by the mean electrostatic potential, HSE06's valence-band top lies 0.13 eV below r²SCAN's, and its conduction-band bottom 0.12 eV above r²SCAN's, whose gap is 0.93 eV with the supercell's settings. Unless it is said below, a deep level stays put while those edges move, so its depth changes by that edge's shift.", "The level (0/−2) takes more than one electron at once, but there the charge −1 lies 0.07 eV higher, so near that a negative U isn't shown.", "At a charge of 0, it has 1 P at 2.03 Å and 2 In at 2.79 to 2.82 Å, where O had 1 P at 1.55 Å and 2 In at 2.56 Å. At a charge of −2, it has 1 P at 2.03 Å and 1 In at 2.81 Å, where O had 1 P at 1.55 Å and 1 In at 2.56 Å.", "These energies put the crystal 51 meV per atom above its competing phases of other formulas, so it is taken as level with them, which narrows the chemical potentials' range or fixes them.", "At a charge of −2 the defect can capture a hole from the valence-band top, which frees 1.02 eV. The atoms then move, by 12.3 amu^½ Å in mass-weighted distance, and give 0.28 eV to phonons, so the emission peaks at 0.74 eV. Of that relaxation, 0.09 eV is the correction for the cell's size, mostly for the ions' polarisation beyond it. The motion and its forces are only those within the cell. By the forces that set off that motion, the phonons' mean energy is 18 meV, and so the Huang–Rhys factor is 15. That makes the band 0.17 eV wide at half its height in the cold, and 0.29 eV at 300 K. The two states' parabolas cross 0.48 eV up, which is the classical barrier to capture without light. Any error in HSE06's gap passes into these energies. This capture is at the level (−1/−2), 1.02 eV above the valence-band top and 0.17 eV below the conduction-band bottom. That isn't among the levels above, since the state at a charge of −1 misses being stable by 0.07 eV where it comes nearest. In that state, with one unpaired electron and 62% of the atoms' spin on six In, it has 1 P at 2.03 Å, where O had 1 P at 1.55 Å, and lies 0.3 Å off the site. Stiff modes rule the phonons' mean energy, and far softer ones the atoms' motion, so that Huang–Rhys factor can't be trusted. In our tests in GaN, this method's emission peaks were 0.15 to 0.9 eV too low.", "That near the conduction-band bottom, and at so high a charge, (0/−2) may not lie in the gap at all, given the error of the correction for the cell's size.", "O₂ is taken as no richer than at 1000 K and 1 bar, and all else is at 0 K. No growth is in equilibrium with so unstable a crystal. Its own atoms' chemical potentials are on average 0.05 eV higher than those that are used, and one element's may be many times that, which would shift the formation energies, but not the levels.", "The level (0/−2) lies inside r²SCAN's own conduction band, and would leave the gap if it moved with that edge to HSE06's. An electron that might trap itself beside it wasn't sought. Only the nearest neighbours are listed, so longer bonds may be left out."], "on_the_method": {"known_error": "This sort of defect wasn't checked systematically, but donors' levels deeper than 0.1 eV were 0.4 eV from measured ones on average, and anion vacancies' 0.6 eV; formation energies were 0.5 eV off for Schottky and Frenkel pairs, nearly all in halides, and a like calculation of neutral oxygen vacancies was 0.8 eV off."}}, "run_times": {"this_property": ["Our DFT code, r²SCAN single point (16 atoms, 45 k-points): 10 s on 4 vCPUs (Intel Xeon).", "Our DFT code, HSE06 single point with band energies (16 atoms, 96 k-points, bands at 4 k-points): 3.0 min on 16 vCPUs (AMD EPYC).", "Our DFT code, r²SCAN single point with band energies (16 atoms, 96 k-points, bands at 4 k-points): 21 s on 4 vCPUs (AMD EPYC).", "Our DFT code, r²SCAN DFPT Γ-point phonons, permittivity and Born charges with their ground state (16 atoms, 96 k-points, further k-points of its own for the field's response): 85 s on 16 vCPUs (AMD EPYC).", "pydefect, finite-size charge corrections, 16 runs: 2 to 4 s each on 4 vCPUs (Intel Xeon), summing to 37 s.", "Its runs, timed or not, include those on the perfect crystal, and any on an element, but not those behind its hull of competing phases."]}}